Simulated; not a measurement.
{"formula": "Zr3Ti3Ge2Si", "space_group": "P-62m", "property": "orbital make-up of the electronic states", "method": {"name": "r²SCAN, with Löwdin's projections of the states", "program": "our DFT code", "known_error": "In our tests on 61 crystals, our DFT code and VASP agreed within 0.05 eV on a centre and 1 point on a share nine times in ten, but another choice of orbitals often changes a share by 10 to 60% of itself, and typically moves a centre by 0.1 eV, or by 0.3 for an early metal's d and 0.7 for a metal's p."}, "notes": ["Our DFT code projects the states on free atoms' orbitals, made orthogonal by Löwdin's method, and our own script averages over energy, so counts and shares are approximate.", "A shell's centre is the mean energy of the middle 80% of its filled states, over all its element's atoms, and its marks are the means around their 10% and 90% points. Its count includes its share of the bonds, so a formally empty shell has one too.", "Energies are from the Fermi level, and states are counted down to −17 eV. A shell may have gaps between its marks, so its centre is a mean and needn't be a level. Weight in a distant band can pull a mark far out, and the centre too.", "Densities of states are of both spins, and are converged to about 5%, except beside narrow peaks and in dips. Those at the Fermi level are averaged over about 0.1 eV, so beside a steep edge they take in its tail.", "The rest of the states lies in shells that aren't named, such as most elements' outer s, or in no orbital, as between the atoms. Most metals' empty p shells aren't projected on, so their neighbours' counts and shares take in part of that weight."], "values": {"filled_shells": {"Zr 4d": {"electrons_per_atom": 3.2, "centre_eV": -1.56, "lower_mark_eV": -5.1, "upper_mark_eV": -0.3}, "Ti 3d": {"electrons_per_atom": 2.9, "centre_eV": -1.26, "lower_mark_eV": -3.9, "upper_mark_eV": -0.2}, "Ge 4s": {"electrons_per_atom": 1.3, "centre_eV": -8.75, "lower_mark_eV": -9.5, "upper_mark_eV": -7.0}, "Ge 4p": {"electrons_per_atom": 3.2, "centre_eV": -2.6, "lower_mark_eV": -4.2, "upper_mark_eV": -1.3}, "Si 3p": {"electrons_per_atom": 3.1, "centre_eV": -2.85, "lower_mark_eV": -4.3, "upper_mark_eV": -1.6}}, "states_at_the_fermi_level_per_eV_per_atom": 0.53, "mean_states_per_eV_per_atom_in_ranges_from_the_fermi_level": {"−1.5 to 0 eV": 0.94, "−0.3 to 0 eV": 0.83, "0 to 0.3 eV": 0.4, "0 to 1.5 eV": 0.72}, "shares_at_the_fermi_level_percent": {"Ti 3d": 50, "Zr 4d": 39, "Ge 4p": 5, "Si 3p": 1, "the rest": 5}, "states_at_the_fermi_level_per_eV_per_atom_of_its_element": {"Zr 4d": 0.63, "Ti 3d": 0.8, "Ge 4s": 0.005, "Ge 4p": 0.12, "Si 3p": 0.034}}, "structure": {"cell": {"a": 7.048, "c": 3.754}, "sites": [["Zr", "3f", 0.4037, 0, 0], ["Ti", "3g", 0.7579, 0, 0.5], ["Ge", "2d", "1/3", "2/3", 0.5], ["Si", "1a", 0, 0, 0]], "relaxed_in": "r²SCAN", "starting_structure": "a calculated one from the Open Quantum Materials Database"}, "ground_state": {"method": "r²SCAN", "program": "our DFT code", "energy_above_hull_meV_per_atom": 0, "magnetic_order": "none"}, "notes_on_the_results": {"notes": ["Within 1.5 eV of the Fermi level the density of states, per eV and atom and averaged over about 0.1 eV, is highest (1.89) at +1.00 eV. It stays above half of that from +0.83 to +1.23 eV. Within 1.5 eV of the Fermi level it is lowest (0.16) at −1.25 eV."]}, "run_times": {"this_property": ["Our DFT code, r²SCAN single point with density of states (9 atoms, 360 k-points, 2,178-point k-mesh for the density of states): 25 s on 16 vCPUs (AMD EPYC)."]}}